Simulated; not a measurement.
{"formula": "Cs3Sn2Br3Cl4", "space_group": "Immm", "property": "band gap", "method": {"name": "HSE06, without phonons or spin–orbit coupling, but for the values that name the coupling", "program": "dft", "known_error": "In our tests on 31 oxides and halides of Zn, Cd, Ga, In, Ge, Sn or Sb, HSE06's gap was nearly always narrower than the measured one, by 0.55 eV on average."}, "notes": ["The change that spin–orbit coupling makes to the gap is from HSE06 made self-consistent with it.", "If this is a halide perovskite, its gap with the coupling is far too narrow: in our tests by 0.5 eV with germanium, and in static cubic cells by 1.1 to 2.1 with tin and 1.5 with lead.", "Coordinates of k are in the reciprocal axes of the conventional cell."], "structure": {"cell": {"a": 5.518, "b": 5.768, "c": 28.648}, "sites": [["Cs", "2a", 0, 0, 0], ["Cs", "4i", 0, 0, 0.1828], ["Sn", "4i", 0, 0, 0.3961], ["Br", "2c", 0.5, 0.5, 0], ["Br", "4j", 0.5, 0, 0.0973], ["Cl", "4i", 0, 0, 0.3009], ["Cl", "4j", 0.5, 0, 0.3964]], "relaxed_in": "r²SCAN+rVV10", "starting_structure": "a calculated one from the Alexandria database"}, "values": {"band_gap_eV": 1.39, "gap_type": "direct", "valence_top_at": "zone-boundary point k = (0.5, 0.5, 0)", "conduction_bottom_at": "zone-boundary point k = (0.5, 0.5, 0)", "least_direct_gap_eV": 1.39, "band_gap_with_spin_orbit_eV": 1.25, "least_direct_gap_with_spin_orbit_eV": 1.25}, "ground_state": {"method": "r²SCAN+rVV10", "program": "dft", "energy_above_hull_meV_per_atom": 30, "band_gap_eV": 1.06, "band_gap_with_spin_orbit_eV": 0.93, "magnetic_order": "none"}, "run_times": {"this_property": ["HSE06 single point with band energies, 2 runs (12 atoms): 16 s (9 k-points, bands at 1 k-point) and 34 s (35 k-points, bands at 2 k-points) on 16 vCPUs (Intel Xeon).", "HSE06+SOC single point with band energies (12 atoms, 9 k-points, bands at 1 k-point): 70 s on 16 vCPUs (Intel Xeon).", "Together these used 32 vCPU-minutes."]}}